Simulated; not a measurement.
{"formula": "OsSi", "space_group": "P2_13", "property": "relaxed structure and ground state", "method": {"name": "r²SCAN+rVV10", "program": "dft", "spin_orbit_shift_from": {"band gap": "r²SCAN+rVV10+SOC", "formation energy": "r²SCAN+rVV10+SOC"}, "in_general": "The crystal is relaxed with density functional theory in a plane-wave PAW code, using r²SCAN+rVV10, with spin. That is r²SCAN, a meta-GGA functional, with the nonlocal rVV10 term for dispersion forces. DFT starts from a learned potential's guess (PET-MAD or PET-OMat) where that lies near the starting structure, and from the starting structure too where the guess goes far. A few collinear magnetic orders are tried wherever a moment survives, and the relaxation keeps the starting symmetry unless such an order lowers it. All this is at 0 K, for perfectly ordered crystals, without zero-point energy, spin–orbit coupling or a Hubbard U."}, "values": {"volume_Å3_per_atom": 13.36, "density_g_per_cm3": 13.57, "formation_energy_eV_per_atom": -0.374, "cohesive_energy_eV_per_atom": 7.08, "band_gap_eV": 0.61, "least_direct_gap_eV": 0.67, "formation_energy_with_spin_orbit_eV_per_atom": -0.334, "band_gap_with_spin_orbit_eV": 0.29, "magnetic_order": "none"}, "structure": {"cell": {"a": 4.746}, "sites": [["Os", "4a", 0.1254, 0.1254, 0.1254], ["Si", "4a", 0.414, 0.414, 0.414]], "relaxed_in": "r²SCAN+rVV10", "starting_structure": "a measured one from the Crystallography Open Database", "before_relaxation": {"space_group": "P2_13", "cell": {"a": 4.729}, "sites": [["Os", "4a", 0.11, 0.11, 0.11], ["Si", "4a", 0.41, 0.41, 0.41]]}}, "measured": ["Measured at an unlisted temperature: a = 4.729 Å (Korst et al., Journal of Physical Chemistry 61, 1541, 1957; COD 1527671). The relaxed volume is 1.1% larger. In the measured cell, the relaxed fractional coordinates put every atom within 0.13 Å of its measured place."], "notes_on_the_results": {"notes": ["Relaxed OsSi: space group P2_13, 8 atoms in the primitive cell, 13.36 Å³ per atom, 13.57 g/cm³", "Neighbours: Os has 7 Si (1 at 2.37, 3 at 2.41 and 3 at 2.76 Å) and 6 Os at 2.91 Å. Si has 7 Os (1 at 2.37, 3 at 2.41 and 3 at 2.76 Å). The shortest Si–Si distance is 2.95 Å.", "Formation energy: −0.374 eV per atom, from hcp Os (space group P6_3/mmc) and Si (space group Fd-3m).", "Magnetism: no moments survive from a start with parallel spins.", "Band gap (r²SCAN+rVV10): 0.61 eV, indirect, from a point near k = (0.29, 0, 0) to a point near k = (0.4, 0.04, 0). At their nearest, the two edges' k-points lie 0.16 Å⁻¹ apart. The least direct gap is 0.67 eV, at a point near k = (0.35, 0.04, 0). Here k is in the reciprocal axes of the conventional cell.", "Band gap in r²SCAN+rVV10, with spin–orbit coupling: 0.29 eV, against 0.61 eV without it. With it the least direct gap is 0.37 eV.", "In r²SCAN+rVV10 the coupling raises the formation energy by 0.040 eV per atom, to −0.334."]}, "run_times": {"this_calculation": ["r²SCAN+rVV10 single point, 3 runs (8 atoms): from 3 s (108 k-points) to 13 s (5×5×5 k-mesh, spin-polarised) on 4 vCPUs (AMD EPYC), summing to 22 s.", "r²SCAN+rVV10 relaxation (8 atoms, 250 k-points, 5 steps): 33 s on 4 vCPUs (Intel Xeon).", "r²SCAN+rVV10 single point with band energies, 3 runs (8 atoms, 250 k-points): from 6 s (bands at 17 k-points) to 19 s (bands at 71 k-points) on 4 vCPUs, summing to 32 s.", "r²SCAN+rVV10+SOC single point with band energies (8 atoms, 108 k-points, bands at 12 k-points): 22 s on 4 vCPUs (AMD EPYC).", "r²SCAN+rVV10+SOC single point with band energies (8 atoms, 108 k-points, with a search for the band edges over many further k-points): 27 s on 16 vCPUs (AMD EPYC).", "Together these used 14 vCPU-minutes."]}}